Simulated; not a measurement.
{"formula": "SnS", "space_group": "Pnma", "property": "the electronic and static permittivities, Born charges and optical vibrations at Γ", "method": {"name": "a repeat of the dielectric response, starting from the crystal as relaxed in r²SCAN+rVV10", "program": "VASP 6.6.1", "run_in": "r²SCAN+rVV10", "the_first_calculation_was_run_in": "r²SCAN+rVV10", "as_run": ["VASP calculated the response to a field from finite fields, and the vibrations at Γ from displacements in r²SCAN+rVV10, for the crystal as our DFT code relaxed it."], "by_quantity": ["birefringence: r²SCAN+rVV10, of the electrons alone, at long wavelengths; in size", "refractive index: r²SCAN+rVV10, of the electrons alone, at long wavelengths"], "the_first_calculation_in_general": "Perturbation theory gives the electronic permittivity and, except in most magnets, the Born charges. Where it can't take the ground state's functional, another stands in. Harmonic vibrations give the ions' part. Against measurements, r²SCAN's electronic permittivity was typically 5% off (HSE06's 2%), at worst 31% high or 66% low, and the top frequency 3%. Across 120 crystals, r²SCAN's static permittivity was typically 4% off below 20, and 21% above. Our DFT code gives the electrons' response and force constants. A repeat uses VASP. Our own scripts take slopes where runs give only forces or Berry phases, impose symmetry and sum rules, find the modes, and apply Gonze and Lee's formulas.", "caveats": ["VASP's response to a field is on a fixed k-mesh, and unlike our DFT code's has no test of its own error."]}, "notes": ["VASP calculated the response to a field from finite fields, and the vibrations at Γ from displacements in r²SCAN+rVV10, for the crystal as our DFT code relaxed it.", "VASP's response to a field is on a fixed k-mesh, and unlike our DFT code's has no test of its own error. We set its finite fields up to 2.5 times as strong as those from which VASP warns of tunnelling."], "structure": {"cell": {"a": 11.177, "b": 3.956, "c": 4.444}, "sites": [["Sn", "4c", 0.1186, 0.25, 0.1289], ["S", "4c", 0.3501, 0.25, 0.0154]], "relaxed_in": "r²SCAN+rVV10", "starting_structure": "a measured one from the Crystallography Open Database"}, "values": {"electronic_permittivity": 12.44, "static_permittivity": 27.6, "refractive_index": 3.527, "birefringence": 0.262, "lowest_optical_vibration_at_Γ_in_cm⁻¹": 43, "highest_vibration_at_Γ_without_the_longitudinal_shift_in_cm⁻¹": 292, "highest_vibration_at_Γ_with_the_longitudinal_shift_in_cm⁻¹": 292}, "notes_on_the_results": {"notes": ["Electronic permittivity ε∞, with the ions held: 12.47 along a, 13.34 along b and 11.50 along c, with a mean of 12.44. Well below the gap and above the vibrations, the mean gives a refractive index of 3.527, and the birefringence is 0.262. Light that passes straight through the layers has indices of 3.391 and 3.653, which differ by 0.262.", "Born charges in e, as means over directions: Sn +3.48 (principal values +2.98, +3.72 and +3.72), S −3.48 (principal values −4.13, −3.72 and −2.57).", "Static permittivity, with the ions free and the cell held: 27.2 along a, 32.6 along b and 22.9 along c, with a mean of 27.6. For a field straight across the layers it is 27.2. Of the 15.1 that the ions add to the mean, 6.41 comes from the vibration at 169 cm⁻¹ (kinetic energy 79% S and 21% Sn), 4.42 from that at 191 cm⁻¹ (79% S and 21% Sn) and 1.59 from that at 197 cm⁻¹ (72% S and 28% Sn). The lowest vibration that adds 0.1 or more is at 75 cm⁻¹ (89% Sn and 11% S), and adds 0.16. The polar vibrations' mean frequency, weighted by what each adds and taken over inverse squares, is 165 cm⁻¹.", "Optical vibrations at Γ, without the longitudinal shift, run from 43 to 292 cm⁻¹, and number 21. The lowest one's kinetic energy is 86% Sn and 14% S, and the highest one's 82% S and 18% Sn. With the field that a long polar wave brings, the polar vibrations reach 288 cm⁻¹ at most, so the highest frequency is still the 292 of one that isn't polar."]}, "run_times": {"this_calculation": ["VASP, r²SCAN+rVV10 finite-field permittivity and Born charges with their ground state (8 atoms, 168 k-points): 76 min on 16 vCPUs (Intel Xeon).", "VASP, r²SCAN+rVV10 forces in one displaced cell for Γ phonons, 8 runs (8 atoms, 120 k-points): 1.9 to 4.0 min each on 16 vCPUs, summing to 23 min.", "Together these used 26 vCPU-hours."]}}